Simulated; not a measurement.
{"formula": "CrAsS", "space_group": "Pca2_1", "property": "refractive index and optical absorption", "method": {"name": "r²SCAN by independent particles, moved to HSE06's gap, without excitons, local fields, phonons or spin–orbit coupling", "program": "dft", "known_error": "We have no test on magnets, and in our tests on 54 other crystals with direct gaps over 1.2 eV, it missed the refractive index measured below the gap by 3% on average."}, "notes": ["In a magnet one shift for all transitions is crude, and those within an ion's own shell, which colour many such crystals, are missing.", "HSE06 can open a false gap in a magnetic chalcogenide, pnictide or intermetallic compound of V, Cr, Fe, Co or Ni that is really a metal, or make a real gap far too wide: in one of our tests three times the measured one.", "The onsets share the error of HSE06's gap. In our tests on 44 magnetic insulators of 3d metals, HSE06 missed the measured gap, mostly an edge of absorption, by 0.7 eV on average, and was usually too wide.", "Coordinates of k are in the reciprocal axes of the conventional cell.", "The remaining notes are on the crystal's structure and ground state.", "r²SCAN can choose the wrong magnetic order, or give one to a crystal that really has none."], "caution": "The crystal's structure or ground state is in some doubt; see the notes after the results.", "structure": {"cell": {"a": 5.943, "b": 5.96, "c": 5.939}, "sites": [["Cr", "4a", 0.0067, 0.2388, 0], ["As", "4a", 0.1146, 0.6366, 0.111], ["S", "4a", 0.1088, 0.1387, 0.3884]], "relaxed_in": "r²SCAN", "starting_structure": "a guess, made by putting other elements into a known structure and scaling its cell"}, "values": {"refractive_index_at_long_wavelengths": 3.5, "electronic_permittivity": 12.3, "refractive_index_at_589_nm": 4.35, "refractive_index_at_589_nm_by_polarisation": {"along a": 4.36, "along b": 4.32, "along c": 4.36}, "birefringence_at_long_wavelengths": 0.027, "birefringence_at_589_nm": 0.042, "abbe_number": null, "onset_of_direct_absorption_at_1_per_μm_eV": 2.23, "onset_above_band_gap_eV": 0.56, "onset_of_direct_absorption_at_10_per_μm_eV": 2.4, "direct_absorption_at_589_nm_per_μm": 0, "efficiency_of_an_ideal_solar_cell_0.5_μm_thick_by_direct_absorption_percent": 12.7}, "ground_state": {"method": "r²SCAN", "program": "dft", "energy_above_hull_meV_per_atom": 55, "magnetic_order": "ferromagnetic"}, "notes_on_the_results": {"notes": ["Every transition is moved up by 0.56 eV, which makes the least direct gap 2.19 eV, as in HSE06. The band gap in HSE06 is 1.67 eV, and without a phonon or the flip of a spin nothing is absorbed between the two.", "The transition across r²SCAN's least direct gap, at a point near k = (0.36, 0.34, 0), is weak: its Kane energy 2|p|²/m is 0.19 eV, as a mean over polarisations (0.13 along a, 0.40 along b and 0.02 along c). The first transition at that point whose mean Kane energy is 1 eV or more lies 0.41 eV higher.", "The polarisations' onsets lie close together: their spread, from where one reaches 1 per μm to where all do, is 0.02 eV.", "Up to 9 eV, the mean ε₂, smoothed by 0.1 eV, has peaks of 20 at 3.1 eV and 13 at 5.3 eV.", "The mean index rises by 1.1897 from 656 to 486 nm, for an Abbe number of 2.8, which doesn't count, since the crystal absorbs at or near those wavelengths.", "Sunlight (AM1.5G) offers 23.3 mA/cm² above the band gap of 1.67 eV, of which a film 500 nm thick on a mirror, with no reflection at its front, absorbs 10.2 by direct transitions. With only the radiative loss of a perfect absorber with that gap, a film's efficiency would be 12.7%.", "The remaining notes are on the crystal's structure and ground state.", "Without a U, the gap in r²SCAN of a compound with moments on an open d shell can be several times too narrow."]}, "run_times": {"this_property": ["HSE06 single point with band energies, 2 runs (12 atoms, 36 k-points, bands at 12 k-points, spin-polarised): 61 to 67 s each on 16 vCPUs (AMD EPYC).", "PBEsol+U single point, 6 runs (12 atoms, 3×3×3 k-mesh, spin-polarised): 8 to 13 s each on 4 vCPUs (AMD EPYC), summing to 59 s.", "PBEsol+U search for the lowest filling of the orbitals (12 atoms, 3×3×3 k-mesh, spin-polarised, light settings): 12 s on 4 vCPUs (AMD EPYC).", "r²SCAN single point with independent-particle optics (12 atoms, 200 k-points, 100-point k-mesh for the optics, 139 bands, k·p interpolation between the k-points, spin-polarised): 47 s on 16 vCPUs (AMD EPYC).", "r²SCAN single point with independent-particle optics (12 atoms, 200 k-points, 1 k-point for the optics, 39 empty bands, spin-polarised): 44 s on 16 vCPUs (AMD EPYC).", "Together these used 63 vCPU-minutes."]}}